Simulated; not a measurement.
{"guest": "C", "face": "θ-CuAl₂(001)", "about": "C in place of Cu, from the face inwards. That bears on whether it gathers at the face of a growing film of CuAl2, or is buried in it. The face was cut from the crystal with a = 6.04, c = 4.87 Å, with Al outermost.", "method": "Plane-wave PAW DFT in VASP 6.6.1, with its usual datasets at 450 eV. rev-vdW-DF2 made the structures, from the proposals of the learned potential PET-MAD. RPBE, BEEF-vdW and r²SCAN+rVV10 are single points on those, with all lengths scaled to each one's own lattice. The face is an ideal one, in a small cell with no other defect, and energies are electronic unless they say otherwise. The slab is Al48Cu20, 11.9 Å thick with its lowest 24 atoms held, in a cell of 0.73 nm² by 25.7 Å. Its k-mesh is 3×3 for structures and 4×4 shifted for energies, which are extrapolated from a Gaussian smearing of 0.2 eV, and have a dipole correction. The slab's runs have no spin, and each state was tested for a magnet from one start in rev-vdW-DF2. Against rev-vdW-DF2's, lengths are +1.1% in RPBE, +0.4% in BEEF-vdW, -1.1% in r²SCAN+rVV10. The guest is counted from CH4 less 2 H2, in the gas, and the atom that it replaces from solid Cu, which needn't be in equilibrium with this compound.", "search": "One Cu atom was replaced in each of 2 of its planes. At each site, PET-MAD relaxed 32 starts up to 1.5 Å off the site, and DFT the lowest one or two that stayed within 2.4 Å of it and left the other atoms on theirs. Any structure in which whole planes of the film had slid was set aside, even if lower, since these values are for the unfaulted film. The guest may be lower between the atoms, on top of the face, or where a neighbour has filled the site, none of which is sought here, and nor is any barrier.", "known_errors": ["Our check against measurements, mostly quoted ones, had only lone atoms in pure metals, with no halogen and only two on a lattice site. It added the interstitials' zero-point energies. For the deepest H's energy against the enthalpy of solution in the bulk, in 14 cases (H), rev-vdW-DF2 was off by a mean 0.11 eV (24% of their mean size), and by 21% in the changes between them, which met our mark. The first figure is 42% in RPBE, 52% in BEEF-vdW and 23% in r²SCAN+rVV10. For the face's state against the deepest, beside the enthalpy of segregation, in 15 cases (C, S, Si and H), rev-vdW-DF2 was off by a mean 0.29 eV (23% of their mean size), and by 56% in the changes between them, which missed our mark. The first figure is 25% in RPBE, 25% in BEEF-vdW and 30% in r²SCAN+rVV10. Those on a lattice site were off by 0.70 eV (50%) and 0.75 eV (79%), against measurements that we had marked beforehand as weak.", "In random samples, the differences between a case's states and tops moved by a mean 0.01 eV (1% of their mean size) and at most 0.10 eV, in 174 cases, with two more k-points each way in rev-vdW-DF2. Lone atoms' formation energies then moved by a mean 0.01 eV (1% of their mean size) and at most 0.14 eV, in 171 cases. The Bader charges' grid wasn't tested.", "Our DFT code, a second code with its own datasets, differed on the energies between states and tops by a mean 0.02 eV (1% of their mean size) and at most 0.14 eV, in 122 cases, and in r²SCAN+rVV10 by a mean 0.02 eV (1% of their mean size) and at most 0.15 eV, in 122 cases. It didn't repeat the formation energies.", "On lattice sites, a larger slab moved those differences in rev-vdW-DF2 by a mean 0.11 eV (13% of their mean size) and at most 0.53 eV, in 18 cases, and the formation energies by a mean 0.09 eV (5% of their mean size) and at most 0.59 eV, in 20 cases.", "Between the atoms, a larger slab moved those differences in rev-vdW-DF2 by a mean 0.08 eV (4% of their mean size) and at most 0.37 eV, in 9 cases, and the formation energies by a mean 0.05 eV (4% of their mean size) and at most 0.20 eV, in 9 cases.", "With three times the starts, on the same potential, 1 of 119 states and 1 of 15 tops were new or over 0.05 eV lower."], "sites": [{"site_under_the_outermost_atoms_Å": 1.0, "the_guest_lies": "beside or over the vacancy, rather than in it", "formation_energy_eV": {"rev-vdW-DF2": 2.48, "RPBE": 2.8, "BEEF-vdW": 2.43, "r²SCAN+rVV10": 2.62, "range": "0.37 eV, 14% of their mean size", "signs": "agree"}, "energy_over_that_at_3.5_Å_eV": {"rev-vdW-DF2": -0.94, "RPBE": -1.02, "BEEF-vdW": -1.11, "r²SCAN+rVV10": -1.17, "range": "0.23 eV, 22% of their mean size", "signs": "agree"}, "in_rev-vdW-DF2": {"move_off_the_site_Å": 1.3, "height_over_the_clean_face's_outermost_atoms_Å": 0.33, "nearest_neighbours_Å": {"Al": [2.01, 2.02, 2.02, 2.02]}, "bader_charge_e": -2.66, "largest_move_of_a_film_atom_Å": 0.34, "it_and_its_neighbours_Å": "C 0.00 0.00 0.33; Al -0.58 1.91 0.07; Al -1.92 -0.57 0.07; Al 1.92 0.57 0.07; Al 0.57 -1.92 0.07"}}, {"site_under_the_outermost_atoms_Å": 3.5, "the_guest_lies": "beside or over the vacancy, rather than in it", "formation_energy_eV": {"rev-vdW-DF2": 3.43, "RPBE": 3.82, "BEEF-vdW": 3.54, "r²SCAN+rVV10": 3.79, "range": "0.39 eV, 11% of their mean size", "signs": "agree"}, "in_rev-vdW-DF2": {"move_off_the_site_Å": 2.12, "height_over_the_clean_face's_outermost_atoms_Å": -4.33, "nearest_neighbours_Å": {"Al": [1.94, 1.99, 2.03, 2.04]}, "bader_charge_e": -2.54, "largest_move_of_a_film_atom_Å": 0.54, "it_and_its_neighbours_Å": "C 0.00 0.00 -4.33; Al -1.27 -1.44 -4.57; Al 1.88 0.50 -4.73; Al 0.15 0.19 -2.31; Al -1.09 1.67 -4.73"}}], "run_times": ["rev-vdW-DF2 single points on a crystal at several volumes in VASP, 2 runs (1 to 6 atoms): 406 to 532 s each on 16 vCPUs (AMD EPYC).", "RPBE single points on a crystal at several volumes in VASP, 2 runs (1 to 6 atoms): 24 to 125 s each on 16 vCPUs (AMD EPYC).", "BEEF-vdW single points on a crystal at several volumes in VASP, 2 runs (1 to 6 atoms): 333 to 625 s each on 16 vCPUs (AMD EPYC).", "r²SCAN+rVV10 single points on a crystal at several volumes in VASP, 2 runs (1 to 6 atoms): 81 to 693 s each on 16 vCPUs (AMD EPYC).", "a search with the learned potential PET-MAD, 3 runs (68 atoms): 65 to 74 s each on 16 vCPUs (AMD EPYC).", "rev-vdW-DF2 relaxation of a slab in VASP, with the learned potential PET-MAD choosing the steps, 5 runs (68 atoms): 627 to 1,027 s each on 16 vCPUs (AMD EPYC, Intel Xeon).", "rev-vdW-DF2 single point on a slab in VASP, with Bader's charges by critic2, 3 runs (68 atoms): 421 to 504 s each on 16 vCPUs (AMD EPYC, Intel Xeon).", "RPBE, BEEF-vdW and r²SCAN+rVV10 single points on a slab in VASP, 3 runs (68 atoms): 2,288 to 5,702 s each on 16 vCPUs (AMD EPYC).", "rev-vdW-DF2 test for spin in VASP, 3 runs (68 atoms): 2,000 to 2,799 s each on 16 vCPUs (AMD EPYC).", "rev-vdW-DF2 relaxation of a molecule, and its single points in four functionals, in VASP, 2 runs (2 to 5 atoms): 132 to 153 s each on 16 vCPUs (AMD EPYC)."]}